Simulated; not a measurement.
{"formula": "ZnSnP2", "space_group": "I-42d", "property": "relaxed structure and formation energy", "method": {"name": "r²SCAN", "program": "dft", "known_error": "On compounds other than oxides and halides in our tests, it missed measured formation enthalpies by 0.06 eV per atom and volumes by 1.6% on average. Its competing phases and elements may have used one too. Put on one zero, their energies agreed within 0.13 meV per atom in nine of ten, but about one magnetic run in fifty ended in another state."}, "notes": ["A learned potential took the relaxation's first steps, and DFT finished it. No distortion of lower symmetry was looked for, except any that an order of spins or orbitals brings, so the crystal may be unstable against one.", "The values with spin–orbit coupling rest on a further run, with no atom moved. All the others leave it out.", "The hull is built from a list of measured and predicted phases of these elements, in the same method. Most of those were relaxed by a learned potential and then loosely by DFT, which in a few left the potential's cell as it was.", "The gap in r²SCAN is typically 20 to 30% too narrow, by our tests."], "caution": "Some of these results are doubtful; see the notes after them.", "values": {"formation_energy_eV_per_atom": -0.275, "energy_above_hull_meV_per_atom": 0, "cohesive_energy_eV_per_atom": 3.15, "band_gap_eV": 1.25, "gap_is_direct": true, "least_direct_gap_eV": 1.25, "density_g_per_cm3": 4.52, "volume_Å3_per_atom": 22.6, "magnetic_order": "none", "formation_energy_with_spin_orbit_eV_per_atom": -0.273, "band_gap_with_spin_orbit_eV": 1.23, "least_direct_gap_with_spin_orbit_eV": 1.23, "dimensions_of_bonding": 3, "is_polar": false, "nearest_neighbours_Å": {"Zn–P": 2.38, "Sn–P": 2.52}, "neighbours": {"Zn": "4 P at 2.38 Å [ZnP₄ tetrahedron]", "Sn": "4 P at 2.52 Å [SnP₄ tetrahedron]", "P": "2 Zn at 2.38 Å and 2 Sn at 2.52 Å"}, "shortest_distances_of_other_pairs_Å": {"Zn–Sn": 4.0, "Zn–Zn": 4.0, "Sn–Sn": 4.0}, "lowest_mixture_of_other_formulas": [{"formula": "ZnP2", "space_group": "P4_32_12", "share_of_atoms": 0.75, "formation_energy_eV_per_atom": -0.331, "structure_is_from": "the Materials Project"}, {"formula": "Sn", "share_of_atoms": 0.25}], "energy_above_that_mixture_meV_per_atom": -26}, "measured": ["The measured band gap is about 1.67 eV, at room temperature, by photoluminescence, on a bulk crystal, taken here to be of the form with space group I-42d (Nakatsuka et al., 2017).", "A measured gap includes the effects of vibrations and of spin–orbit coupling, which usually narrow it, and an optical one is lower again by the exciton's binding. Where the gap is indirect, a value that isn't said to be direct or indirect may be the lowest direct gap.", "Measured: band gap 1.66 eV (chalcopyrite, at Γ).", "Measured: band gap 1.66 eV (298 K, direct).", "Measured: band gap 1.45 eV (chalcopyrite).", "Measured: band gap 1.45 eV (298 K).", "Measured: band gap 1.64 eV (chalcopyrite, photoelectrochemical measurement).", "Measured: band gap 1.66 eV.", "Measured: density 4.53 g/cm³ (chalcopyrite, from lattice constants).", "Measured: density 4.52 g/cm³ (chalcopyrite, 298 K, X-ray).", "Measured: formation enthalpy -86.6 kJ/mol."], "structure": {"cell": {"a": 5.65, "c": 11.325}, "sites": [["Zn", "4a", 0, 0, 0], ["Sn", "4b", 0, 0, 0.5], ["P", "8d", 0.2283, 0.25, 0.125]], "relaxed_in": "r²SCAN", "before_relaxation": {"source": "a calculated one from the Materials Project", "space_group": "I-42d", "cell": {"a": 5.648, "c": 11.324}, "sites": [["Zn", "4a", 0, 0, 0], ["Sn", "4b", 0, 0, 0.5], ["P", "8d", 0.2286, 0.25, 0.125]]}}, "notes_on_the_results": {"notes": ["Through its 4 P, Zn shares corners with 4 Zn (Zn–P–Zn 114°) and 8 Sn. Through its 4 P, Sn shares corners with 8 Zn and 4 Sn (Sn–P–Sn 105°).", "The formation energy is relative to hcp Zn, grey Sn and black P (measured enthalpies usually start from red P or else from white P, which lies higher).", "Another structure of this formula, one from the Materials Project in space group P-4m2, lies 2 meV per atom above the crystal, which counts as a tie, and has nearly the same volume.", "The relaxed crystal is itself among the listed phases, one from the Materials Project, and the Materials Project or the COD lists a sample in its space group.", "No moments survive from a start with parallel spins.", "The band gap is direct, at Γ."]}, "run_times": {"relaxation_and_ground_state": ["r²SCAN single point, 3 runs (8 atoms): from 5 s (32 k-points) to 12 s (75 k-points, spin-polarised) on 4 vCPUs, summing to 23 s.", "r²SCAN relaxation (8 atoms, 75 k-points, 5 steps): 11 s on 4 vCPUs (Intel Xeon Platinum 8488C).", "r²SCAN single point with band energies, 2 runs (8 atoms, 75 k-points): 11 s (bands at 38 k-points) and 11 s (bands at 16 k-points) on 4 vCPUs (Intel Xeon).", "r²SCAN+SOC single point with band energies (8 atoms, 32 k-points, bands at 9 k-points): 11 s on 4 vCPUs (Intel Xeon 6975P-C).", "Together these used 4.5 vCPU-minutes."]}}